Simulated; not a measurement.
{"formula": "Co3Cr4(PO4)6", "space_group": "P-1", "property": "orbital make-up of the electronic states", "method": {"name": "r²SCAN+U (U = 2.3 eV on Co and 1 eV on Cr), with Löwdin's projections of the states", "program": "our DFT code", "known_error": "In our tests on eleven compounds of Cr to Ni, VASP's U, which acts on other orbitals than our DFT code's, gave the d states 1 to 9 points more of the valence edge, in one made the lowest empty state another band's, and moved the d states' centre up by up to 0.4 eV and the anion's p down by up to 0.6 in the five where those were compared, while another choice of orbitals often changes a share by 10 to 60% of itself."}, "notes": ["Our DFT code projects the states on free atoms' orbitals, made orthogonal by Löwdin's method, and our own script averages over energy, so counts and shares are approximate.", "A shell's centre is the mean energy of the middle 80% of its filled states, over all its element's atoms, and its marks are the means around their 10% and 90% points. Its count includes its share of the bonds, so a formally empty shell has one too.", "What a shell has below the lowest energy that is counted, as in the 2s bands of N, O and F, is left out, so its count can be short.", "Energies are from the valence-band top, and states are counted down to −12 eV. A shell may have gaps between its marks, so its centre is a mean and needn't be a level. Weight in a distant band can pull a mark far out, and the centre too.", "The U lowers the filled states of the shell that it acts on and raises the empty ones, so these figures depend on its size.", "The shares of the highest filled and the lowest empty state are means over any states that are degenerate with them. Those within 0.3 eV can differ, since a flatter band nearby can outweigh that state.", "The rest of the states lies in shells that aren't named, such as most elements' outer s, or in no orbital, as between the atoms. Most metals' empty p shells aren't projected on, so their neighbours' counts and shares take in part of that weight.", "The remaining notes are on the crystal's structure and ground state.", "In our tests on oxides, the gap in r²SCAN with a U missed measured ones by 0.5 eV on average, and was about as often too wide as too narrow.", "r²SCAN+U can choose the wrong magnetic order, or give one to a crystal that really has none."], "caution": "The crystal's structure or ground state is in some doubt; see the notes after the results.", "values": {"filled_shells": {"Co 3d": {"electrons_per_atom": 7.2, "centre_eV": -2.62, "lower_mark_eV": -5.5, "upper_mark_eV": -0.5}, "Cr 3d": {"electrons_per_atom": 4.0, "centre_eV": -2.56, "lower_mark_eV": -6.3, "upper_mark_eV": -0.4}, "P 3p": {"electrons_per_atom": 1.0, "centre_eV": -6.07, "lower_mark_eV": -7.5, "upper_mark_eV": -2.7}, "O 2p": {"electrons_per_atom": 5.1, "centre_eV": -3.9, "lower_mark_eV": -7.5, "upper_mark_eV": -1.2}}, "shares_within_0.3_eV_of_the_valence_band_top_percent": {"O 2p": 49, "Cr 3d": 25, "Co 3d": 24, "P 3p": 1, "the rest": 2}, "shares_within_0.3_eV_of_the_conduction_band_bottom_percent": {"Cr 3d": 71, "O 2p": 15, "P 3p": 2, "Co 3d": 1, "the rest": 12}, "shares_of_the_highest_filled_state_percent": {"O 2p": 54, "Cr 3d": 34, "Co 3d": 9, "the rest": 3}, "shares_of_the_lowest_empty_state_percent": {"Cr 3d": 73, "O 2p": 12, "P 3p": 2, "Co 3d": 1, "the rest": 12}}, "structure": {"cell": {"a": 6.296, "b": 7.875, "c": 9.274, "alpha": 105.27, "beta": 108.17, "gamma": 101.89}, "sites": [["Co", "1a", 0, 0, 0], ["Co", "2i", 0.2982, 0.814, 0.2956], ["Cr", "2i", 0.05, 0.7155, 0.5233], ["Cr", "2i", 0.3807, 0.4586, 0.1086], ["P", "2i", 0.0953, 0.5963, 0.8337], ["P", "2i", 0.22, 0.1462, 0.7655], ["P", "2i", 0.3905, 0.2352, 0.3665], ["O", "2i", 0.0083, 0.1847, 0.6544], ["O", "2i", 0.0714, 0.548, 0.6543], ["O", "2i", 0.1212, 0.7925, 0.9171], ["O", "2i", 0.1204, 0.5351, 0.16], ["O", "2i", 0.2076, 0.9467, 0.7028], ["O", "2i", 0.2205, 0.2003, 0.9399], ["O", "2i", 0.2474, 0.2875, 0.4652], ["O", "2i", 0.2657, 0.0374, 0.2373], ["O", "2i", 0.3159, 0.5428, 0.9185], ["O", "2i", 0.3709, 0.7595, 0.5087], ["O", "2i", 0.4459, 0.3699, 0.283], ["O", "2i", 0.4517, 0.2679, 0.7693]], "relaxed_in": "r²SCAN+U (U = 2.3 eV on Co and 1 eV on Cr)", "starting_structure": "a calculated one from the Materials Project"}, "ground_state": {"method": "r²SCAN+U", "program": "our DFT code", "energy_above_hull_meV_per_atom": 0, "magnetic_order": "antiferromagnetic"}, "notes_on_the_results": {"notes": ["The remaining notes are on the crystal's structure and ground state.", "The electrons with a U may settle in several states, and this is the lowest that a search found in this cell."]}, "run_times": {"this_property": ["Our DFT code, r²SCAN+U single point with density of states (74 atoms, 36 k-points, 270-point k-mesh for the density of states, spin-polarised): 17 min on 16 vCPUs (AMD EPYC)."]}}